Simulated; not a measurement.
{"formula": "Ag3TiF7", "space_group": "R3m", "property": "Seebeck coefficient against doping and temperature", "of": {"carriers": "holes"}, "method": {"name": "Boltzmann equation at a constant relaxation time, on HSE06's bands with spin–orbit coupling, as our own script fitted them to its levels and r²SCAN's", "program": "The DFT code and BoltzTraP2 26.3.1", "known_error": "In our only tests with gaps over 1 eV in r²SCAN, on three oxides and TiCoSb, whose gaps reach 2.2 eV, it fell short of all 14 measured coefficients, typically by a third."}, "notes": ["BoltzTraP2 interpolated the bands from 56 k-points that symmetry leaves distinct, and misses further points near the edges by about 2 meV.", "Each mass is that of one parabolic band with as many holes and the same conductivity or Seebeck coefficient.", "The values without an axis are for grains of all orientations side by side.", "While one sign of carrier conducts, the coefficient depends on how the relaxation time changes with energy, and not on its length. The second set of values has scattering in proportion to the density of states, which in doped crystals missed measurements by more, nearly always falling short, and sometimes had the wrong sign.", "Doping only moves the Fermi level in the static crystal's bands, which is crude at 10²¹ per cm³. Phonon drag and polarons are left out, and whether the crystal can be so doped or so heated isn't calculated.", "The remaining notes are on the crystal's structure and ground state.", "r²SCAN puts Cu's and Ag's filled d levels too high, so such a compound's gap is typically 1 to 2 eV too narrow, and can close."], "caution": "Some of these results are doubtful; see the notes after them.", "structure": {"cell": {"a": 7.198, "c": 9.718}, "sites": [["Ag", "9b", 0.1387, 0.8613, 0], ["Ti", "3a", 0, 0, 0.6222], ["F", "3a", 0, 0, 0.4251], ["F", "9b", 0.1188, 0.8812, 0.7574], ["F", "9b", 0.1834, 0.8166, 0.2424]], "relaxed_in": "r²SCAN", "starting_structure": "a calculated one from the Alexandria database"}, "values": {"net_doping_per_cm3": [1e+18, 1e+19, 1e+20, 1e+21], "seebeck_coefficient_microvolt_per_K": {"300 K": [860, 661, 463, 265], "600 K": [899, 701, 502, 303], "900 K": [913, 714, 516, 316]}, "seebeck_coefficient_with_scattering_by_density_of_states_microvolt_per_K": {"300 K": [858, 660, 462, 267], "600 K": [914, 715, 517, 318], "900 K": [928, 729, 531, 331]}, "seebeck_coefficient_by_axis_microvolt_per_K": {"a": {"300 K": [859, 660, 462, 263], "600 K": [894, 696, 497, 298], "900 K": [909, 711, 512, 313]}, "c": {"300 K": [861, 662, 464, 267], "600 K": [906, 707, 509, 310], "900 K": [917, 718, 520, 320]}}, "conductivity_over_relaxation_time_1e18_per_ohm_m_s": {"300 K": [0.0021, 0.021, 0.21, 2.0], "600 K": [0.0016, 0.016, 0.16, 1.5], "900 K": [0.0013, 0.013, 0.13, 1.2]}, "conductivity_over_relaxation_time_by_axis_1e18_per_ohm_m_s": {"a": {"300 K": [0.0018, 0.018, 0.18, 1.8], "600 K": [0.0013, 0.013, 0.13, 1.3], "900 K": [0.001, 0.01, 0.1, 1.0]}, "c": {"300 K": [0.0027, 0.027, 0.27, 2.6], "600 K": [0.0021, 0.021, 0.21, 2.1], "900 K": [0.0017, 0.017, 0.17, 1.7]}}, "fermi_level_below_the_valence_band_top_eV": {"300 K": [-0.21, -0.15, -0.09, -0.03], "600 K": [-0.46, -0.34, -0.22, -0.1], "900 K": [-0.72, -0.54, -0.36, -0.18]}, "conductivity_mass_in_electron_masses": {"300 K": [13, 13, 13, 14], "600 K": [18, 18, 18, 18], "900 K": [22, 22, 22, 23]}, "seebeck_mass_in_electron_masses": {"300 K": [17, 17, 17, 17], "600 K": [12, 12, 12, 11], "900 K": [8.6, 8.6, 8.5, 8.3]}, "highest_power_factor_over_relaxation_time_1e10_W_per_m_K2_s": {"300 K": 14, "600 K": 14, "900 K": 12}, "doping_at_that_power_factor_per_cm3": {"300 K": 1e+21, "600 K": 1e+21, "900 K": 1e+21}, "seebeck_coefficient_at_that_power_factor_microvolt_per_K": {"300 K": 265, "600 K": 303, "900 K": 316}, "gap_of_these_bands_eV": 3.3}, "ground_state": {"method": "r²SCAN", "program": "dft", "energy_above_hull_meV_per_atom": 31, "magnetic_order": "none"}, "notes_on_the_results": {"notes": ["The holes are so heavy that they may hop rather than move in bands, which the calculation assumes.", "The bands are r²SCAN's, corrected by a fit to HSE06's own levels at 38 k-points. Near the edges the fit misses a point that is left out of it by about 4 meV, on average.", "The bands have a gap of 3.30 eV, against a gap of 1.90 eV in r²SCAN with spin–orbit coupling.", "Within 0.3 eV of their top, the valence bands have maxima at the zone-boundary point k = (0.5, 0, 0.5) (one valley), at a point near k = (0, 0.42, 0.42) (one valley, in one spin–orbit branch, 0.05 eV lower), at a point near k = (0.17, 0.49, 0.51) (one valley, in one spin–orbit branch, 0.07 eV lower), at Γ (one valley, in one spin–orbit branch, 0.09 eV lower) and further off at other points. Here k is in the reciprocal axes of the conventional cell. Valleys with a barrier of under 15 meV between them count as one. Where the coupling parts the spins, a valley that is named for a point may lie beside it.", "The highest power factor is sought among the dopings of 10¹⁷ to 10²¹ per cm³ that give the coefficient the carriers' own sign, and leave the Fermi level within 0.5 eV of the gap. At 300, 600 and 900 K it is still rising at one of those limits."]}, "run_times": {"this_property": ["r²SCAN+SOC single point with band energies, 2 runs (11 atoms, 80 k-points): 19 s (bands at 52 k-points) and 22 s (bands at 44 k-points) on 16 vCPUs (Intel Xeon).", "r²SCAN+SOC single point with band energies, 2 runs (11 atoms, 80 k-points): 30 s (bands at 4 k-points) and 34 s (bands at 8 k-points) on 4 vCPUs (Intel Xeon).", "Gaussian-process model of a hybrid's correction to the bands, 3 runs: 1 s each on 4 vCPUs (AMD EPYC), summing to 3 s.", "HSE06+SOC single point with band energies, 2 runs (11 atoms, 32 k-points, light settings): 3.0 min (bands at 12 k-points) and 6.0 min (bands at 18 k-points) on 16 vCPUs (Intel Xeon).", "BoltzTraP2, band interpolation and Boltzmann transport (11 atoms, 28 bands, 56 irreducible k-points): 8 s on 4 vCPUs (AMD EPYC).", "BoltzTraP2, band interpolation and search for valleys (11 atoms, 28 bands, 56 irreducible k-points): 2 s on 4 vCPUs (AMD EPYC).", "Together these used 2.6 vCPU-hours."]}}